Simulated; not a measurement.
{"formula": "AuSbF6", "space_group": "Fm-3m", "property": "refractive index and optical absorption", "method": {"name": "r²SCAN by independent particles, moved to HSE06's gap, without excitons, local fields, phonons or spin–orbit coupling", "program": "dft", "known_error": "In our tests on 54 crystals with direct gaps over 1.2 eV, it missed the refractive index measured below the gap by 3% on average, while Abbe numbers were about a quarter too high, and absorption near the edge was often only half the measured."}, "notes": ["The onsets share the error of HSE06's gap. In our tests on 31 oxides and halides of Zn, Cd, Ga, In, Ge, Sn or Sb, HSE06's gap was nearly always narrower than the measured one, by 0.55 eV on average.", "The remaining notes are on the crystal's structure and ground state.", "With spin–orbit coupling a gap in r²SCAN is usually too narrow, so it needn't be nearer the real one than the gap without."], "caution": "Some of these results are doubtful; see the notes after them.", "structure": {"cell": {"a": 8.735}, "sites": [["Au", "4a", 0, 0, 0], ["Sb", "4b", 0.5, 0.5, 0.5], ["F", "24e", 0.2821, 0, 0]], "relaxed_in": "r²SCAN", "starting_structure": "a calculated one from the Alexandria database"}, "values": {"refractive_index_at_long_wavelengths": 1.52, "electronic_permittivity": 2.3, "refractive_index_at_589_nm": 1.61, "abbe_number": null, "onset_of_direct_absorption_at_1_per_μm_eV": 2.29, "onset_above_band_gap_eV": 0.22, "onset_of_direct_absorption_at_10_per_μm_eV": 4.79, "direct_absorption_at_589_nm_per_μm": 0.12, "efficiency_of_an_ideal_solar_cell_0.5_μm_thick_by_direct_absorption_percent": 15.3}, "ground_state": {"method": "r²SCAN", "program": "dft", "energy_above_hull_meV_per_atom": 83, "magnetic_order": "none"}, "notes_on_the_results": {"notes": ["Every transition is moved up by 1.27 eV, which makes the least direct gap 2.07 eV, as in HSE06. That is also its band gap.", "The transition across r²SCAN's least direct gap, at Γ, is forbidden or nearly so: its Kane energy 2|p|²/m is under 0.01 eV. No transition at that point up to 3.0 eV higher has a mean Kane energy of 1 eV.", "Up to 9 eV, the mean ε₂, smoothed, has peaks of 0.59 at 4.1 eV and 1.6 at 5.2 eV.", "Light of 589 nm lies above the direct gap, so the index there is the real part of a complex one, which we haven't tested and which can change fast with the wavelength. The index rises by 0.0496 from 656 to 486 nm, for an Abbe number of 12.2, which doesn't count, since the crystal absorbs at or near those wavelengths.", "Sunlight (AM1.5G) offers 13.2 mA/cm² above the band gap of 2.07 eV, of which a film 500 nm thick on a mirror, with no reflection at its front, absorbs 9.5. With only the radiative loss of a perfect absorber with that gap, a film's efficiency would be 15.3%. That is as uncertain as the absorption near the edge.", "The shift exceeds the gap that it corrects, so the strength of the absorption near the edge is uncertain. If p, d or f levels of Au and Sb form a band edge, spin–orbit coupling mixes them, which can brighten a weak or forbidden transition, though not one that parity forbids.", "Spin–orbit coupling, which is left out, narrows the least direct gap by 0.37 eV, and may move the onsets by as much. The absorption at 589 nm could then be much stronger. A solar cell's efficiency could be far from this one.", "The remaining notes are on the crystal's structure and ground state.", "In our tests on compounds of Rh, Ir, Pd, Pt or Au with oxygen or a halogen, so narrow a gap in r²SCAN was typically 45 to 65% narrower than HSE06's, which may itself be too wide."]}, "run_times": {"this_property": ["HSE06 single point with band energies (8 atoms, 5×5×5 k-mesh, bands at 3 k-points): 25 s on 16 vCPUs (AMD EPYC).", "r²SCAN single point with independent-particle optics, 2 runs (8 atoms, 6×6×6 k-mesh): 8 s (1 k-point for the optics, 12 empty bands) and 44 s (33 empty bands) on 4 vCPUs (AMD EPYC).", "Together these used 10 vCPU-minutes."]}}